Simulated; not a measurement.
{"material": "amorphous SiO₂/largely crystalline HfO₂ with an oxide layer of 75% Sr and 25% Lu", "family": "dipole layers between amorphous silica and largely crystalline hafnia", "design": {"dopant": "Sr", "codopant": "Lu", "share": 25}, "added_cations_1e14_per_cm2": {"Lu": 1.81, "Sr": 5.44}, "method": "Learned potentials made this structure. NEP89 quenched the two films, and PET-MAD relaxed them, and then, with every mass set to 25 u, melted the middle of the stack at 5000 K, held it at 3200 K for 4.5 ps, cooled it to 1400 K in 9 ps and then to 100 K, and relaxed it. r²SCAN at 500 eV (PAW, Γ point, dipole correction) then relaxed it for up to 12 steps, towards 0.12 eV/Å. Atoms tagged 0 stayed where the potentials put them, and those tagged 2 moved as one body. The undoped stacks' and crystalline oxides' values were calculated beforehand in the DFT code, with the same PAW files. A threshold shift is the vacuum step of a blank, which is the same stack with a layer of HfO₂, less this stack's.", "check_against_measurements": "This method missed its check: for six elements, differences between mean shifts were 0.32 V off, where 0.25 was allowed and predicting no change gives 0.44. That supports a large change's direction, and not its size. The other quantities are unchecked. No measured shift was compared for Lu. Measured with Sr alone, in other stacks: the most negative of five caps of unknown dose (Kirsch et al., Applied Physics Letters, 2008), whose shifts were 0.25 to 0.6 V in size (Sivasubramani et al., VLSI Symposium 2007).", "limits": "There is no silicon channel, gate metal or fixed charge, and the layer was put at the interface by hand. The potentials have no explicit long-range electrostatics. PET-MAD's energies favour large dipoles more than r²SCAN's do, so it probably exaggerates differences between layers. The slab's free faces can set its gap. The melt's height is fixed by an assumed volume for each oxide, which the added thickness mostly repeats.", "note": "This is one small glass. Its step scatters from glass to glass by 0.6 to 1.2 V, depending on the layer, so only the mean of many is a prediction. A state's shares are as the DFT code divides it among the atoms, and another division would give other shares.", "zero_of_the_shifts": "The blank only adds HfO₂ to HfO₂, which should shift nothing, yet its vacuum step lies 0.26 ± 0.05 V from that of the stack with no layer, for an unknown cause. So the zero of these shifts is unsure by about that much, and those from the blank were mostly more negative than the measured ones.", "threshold_shift_of_all_cells_V": {"mean": -1.041, "standard_error": 0.085, "cells": 128, "mean_from_the_stack_with_no_layer": -0.776}, "r2SCAN": {"vacuum_step_hafnia_less_silica_eV": -1.403, "slab_gap_eV": 3.87, "highest_filled_state_shares": {"O": 0.87, "Si": 0.0, "Hf": 0.0, "Sr": 0.03, "Lu": 0.1}, "lowest_empty_state_shares": {"O": 0.39, "Si": 0.0, "Hf": 0.61, "Sr": 0.0, "Lu": 0.0}, "threshold_shift_V": -0.116, "largest_force_left_eV_per_angstrom": 0.114, "dopants": {"Lu": {"effective_coordination_number": 4.69, "oxygen_bond_angstrom": 2.181, "share_of_its_oxygens_on_Si": 0.73, "share_of_its_oxygens_on_Hf": 0.27}, "Sr": {"effective_coordination_number": 5.1, "oxygen_bond_angstrom": 2.539, "share_of_its_oxygens_on_Si": 0.61, "share_of_its_oxygens_on_Hf": 0.46}}, "Si_O_Si_bridges": 41, "oxygens_on_one_Si": 14, "O_O_bonds": 0}, "structure_from_the_learned_potentials": {"cell_angstrom": [10.5, 10.5, 29.0], "elements": "O Si O Si O O O Si O O Si Si O O Si Si O Si O Si O O O O O O Si O O Si Si O Si O O O O O O O O O Si O Si Si Si Si O O O O O O O O Si Si O O O O Si Si O O Si O O O O Si O O Hf O Hf O O O O O O O Hf Hf O Hf O O O O O O O O O O O Hf O Hf O O O Hf Hf O Hf O Hf O O O O Hf O O O O O Hf Hf Hf O Hf O Hf O O O O O Hf Hf O Hf Hf Hf O Hf O Hf O Sr O Sr Sr O O Sr Lu O Sr O Sr O Lu O O O", "tags": "10011010111001110001011000111001110010000001100101111000100010110011111012112111111111122212211122222221211122212221212122211111222121122221112211111111111111111", "positions_angstrom": [[8.701, 1.032, 12.389], [8.084, 5.656, 6.492], [2.458, 1.23, 7.689], [2.274, 0.848, 11.62], [4.284, 6.188, 9.821], [4.621, 7.228, 5.397], [2.33, 3.293, 9.688], [8.967, 0.831, 7.077], [2.054, 10.402, 12.864], [5.702, 8.237, 10.447], [2.726, 3.6, 11.185], [7.81, 8.662, 6.694], [7.625, 8.585, 8.327], [8.361, 7.35, 10.238], [2.302, 6.65, 11.897], [6.604, 9.178, 9.466], [8.011, 5.58, 8.121], [2.859, 3.557, 5.659], [8.404, 7.239, 6.165], [5.059, 6.892, 11.08], [5.014, 1.647, 7.135], [7.351, 10.146, 10.553], [1.944, 2.459, 12.059], [6.356, 9.006, 6.062], [0.539, 3.223, 7.857], [4.599, 8.04, 7.861], [5.124, 2.024, 11.115], [9.059, 5.023, 10.679], [8.451, 8.863, 12.732], [5.016, 5.669, 5.811], [3.93, 6.607, 8.287], [9.596, 1.282, 14.85], [1.204, 7.398, 9.068], [2.25, 5.014, 11.743], [9.648, 1.973, 6.128], [4.716, 5.544, 7.389], [1.395, 0.723, 10.232], [10.43, 6.488, 8.845], [6.643, 5.344, 5.727], [5.637, 10.237, 8.65], [2.336, 6.854, 8.045], [2.965, 3.714, 7.271], [6.07, 1.26, 8.282], [9.479, 6.007, 13.619], [8.26, 1.452, 13.917], [10.417, 3.417, 6.338], [4.815, 8.59, 6.331], [0.497, 5.948, 14.185], [9.85, 0.458, 8.371], [9.905, 9.842, 10.813], [0.763, 6.636, 18.217], [3.876, 0.92, 11.17], [1.717, 7.298, 10.586], [3.967, 4.629, 5.064], [7.546, 1.38, 7.635], [0.984, 8.976, 8.936], [8.541, 10.041, 11.637], [3.644, 0.997, 6.546], [3.87, 9.921, 6.116], [9.304, 4.615, 6.107], [4.324, 3.491, 11.352], [1.226, 3.705, 5.356], [8.932, 6.075, 9.431], [7.789, 3.849, 15.464], [8.76, 9.914, 6.289], [3.258, 1.998, 5.3], [0.265, 10.276, 9.527], [3.817, 7.171, 12.149], [5.832, 2.119, 9.654], [7.089, 2.703, 16.404], [5.1, 10.262, 16.589], [2.073, 2.758, 8.223], [6.832, 1.369, 18.293], [3.22, 9.087, 22.114], [4.978, 9.019, 18.1], [9.721, 4.282, 19.174], [1.467, 7.973, 22.399], [8.318, 2.412, 20.246], [1.336, 6.965, 13.127], [1.361, 7.804, 20.385], [0.942, 4.415, 14.202], [7.015, 5.127, 18.632], [1.276, 0.139, 19.441], [1.589, 2.558, 20.215], [10.288, 1.49, 19.753], [8.153, 3.39, 18.358], [8.956, 10.432, 19.859], [10.218, 0.06, 23.502], [8.467, 4.157, 23.928], [4.966, 4.157, 23.936], [3.233, 1.797, 18.001], [8.469, 1.351, 23.877], [1.47, 9.411, 23.926], [4.969, 7.62, 20.253], [4.904, 3.684, 17.643], [4.755, 10.369, 19.625], [10.217, 9.087, 22.113], [8.466, 9.409, 23.928], [4.967, 6.6, 23.878], [3.219, 5.307, 23.504], [10.215, 1.31, 21.917], [3.22, 0.056, 23.505], [1.465, 6.601, 23.871], [6.882, 9.047, 19.075], [1.464, 1.353, 23.875], [0.081, 5.861, 19.891], [7.046, 0.402, 19.968], [8.049, 3.142, 13.963], [6.718, 0.058, 23.504], [3.22, 3.837, 22.113], [8.466, 2.722, 22.402], [8.762, 7.226, 20.04], [6.714, 3.838, 22.115], [3.219, 1.31, 21.922], [4.968, 9.408, 23.931], [5.056, 1.837, 16.885], [6.712, 6.561, 21.922], [4.448, 2.223, 15.106], [6.715, 9.089, 22.112], [3.17, 8.07, 18.013], [10.217, 6.559, 21.918], [8.466, 7.973, 22.402], [6.716, 5.306, 23.506], [2.252, 6.237, 16.879], [4.43, 2.673, 20.225], [3.083, 0.96, 19.851], [9.032, 4.19, 16.416], [3.061, 6.946, 19.834], [1.47, 4.159, 23.928], [3.219, 6.56, 21.921], [4.971, 1.351, 23.88], [9.613, 1.849, 17.861], [8.469, 6.598, 23.872], [3.193, 3.778, 18.942], [5.461, 5.482, 16.963], [10.219, 3.835, 22.113], [4.968, 7.97, 22.403], [1.469, 2.721, 22.401], [10.219, 5.307, 23.501], [1.996, 5.164, 20.069], [6.871, 6.97, 19.547], [3.96, 5.904, 15.743], [4.967, 2.72, 22.405], [6.716, 1.312, 21.92], [4.847, 0.223, 13.869], [6.004, 7.295, 17.627], [0.653, 2.873, 16.077], [10.341, 8.843, 18.583], [0.878, 6.79, 15.52], [6.666, 5.015, 15.306], [0.062, 9.247, 14.293], [8.308, 0.5, 16.593], [9.559, 9.438, 16.441], [10.023, 3.619, 12.301], [7.164, 0.551, 14.651], [4.944, 4.229, 13.711], [3.91, 5.686, 18.499], [8.138, 6.74, 12.16], [6.108, 6.074, 11.978], [2.028, 4.329, 17.31], [5.969, 1.874, 12.433]]}, "structure_after_r2SCAN": {"cell_angstrom": [10.5, 10.5, 29.0], "elements": "O Si O Si O O O Si O O Si Si O O Si Si O Si O Si O O O O O O Si O O Si Si O Si O O O O O O O O O Si O Si Si Si Si O O O O O O O O Si Si O O O O Si Si O O Si O O O O Si O O Hf O Hf O O O O O O O Hf Hf O Hf O O O O O O O O O O O Hf O Hf O O O Hf Hf O Hf O Hf O O O O Hf O O O O O Hf Hf Hf O Hf O Hf O O O O O Hf Hf O Hf Hf Hf O Hf O Hf O Sr O Sr Sr O O Sr Lu O Sr O Sr O Lu O O O", "tags": "10011010111001110001011000111001110010000001100101111000100010110011111012112111111111122212211122222221211122212221212122211111222121122221112211111111111111111", "positions_angstrom": [[8.731, 0.944, 12.353], [8.084, 5.656, 6.492], [2.458, 1.23, 7.689], [2.288, 0.822, 11.597], [4.286, 6.168, 9.81], [4.621, 7.228, 5.397], [2.338, 3.279, 9.688], [8.967, 0.831, 7.077], [2.077, 10.353, 12.824], [5.686, 8.218, 10.436], [2.763, 3.573, 11.182], [7.81, 8.662, 6.694], [7.625, 8.585, 8.327], [8.333, 7.32, 10.237], [2.319, 6.624, 11.885], [6.595, 9.163, 9.465], [8.011, 5.58, 8.121], [2.859, 3.557, 5.659], [8.404, 7.239, 6.165], [5.057, 6.868, 11.072], [5.014, 1.647, 7.135], [7.346, 10.107, 10.565], [1.988, 2.427, 12.056], [6.356, 9.006, 6.062], [0.539, 3.223, 7.857], [4.599, 8.04, 7.861], [5.132, 1.979, 11.099], [9.068, 5.001, 10.665], [8.468, 8.777, 12.712], [5.016, 5.669, 5.811], [3.93, 6.607, 8.287], [9.694, 1.118, 14.794], [1.203, 7.4, 9.07], [2.304, 4.997, 11.718], [9.648, 1.973, 6.128], [4.716, 5.544, 7.389], [1.358, 0.734, 10.237], [10.43, 6.488, 8.845], [6.643, 5.344, 5.727], [5.637, 10.237, 8.65], [2.336, 6.854, 8.045], [2.965, 3.714, 7.271], [6.07, 1.26, 8.282], [9.514, 5.901, 13.625], [8.348, 1.326, 13.899], [10.417, 3.417, 6.338], [4.815, 8.59, 6.331], [0.54, 5.822, 14.159], [9.85, 0.458, 8.371], [9.907, 9.761, 10.787], [0.908, 6.405, 18.183], [3.872, 0.89, 11.098], [1.707, 7.273, 10.586], [3.967, 4.629, 5.064], [7.546, 1.38, 7.635], [0.984, 8.976, 8.936], [8.555, 9.956, 11.619], [3.644, 0.997, 6.546], [3.87, 9.921, 6.116], [9.304, 4.615, 6.107], [4.357, 3.452, 11.338], [1.226, 3.705, 5.356], [8.936, 6.063, 9.429], [7.908, 3.71, 15.436], [8.76, 9.914, 6.289], [3.258, 1.998, 5.3], [0.256, 10.263, 9.524], [3.819, 7.19, 12.127], [5.862, 2.116, 9.652], [7.206, 2.562, 16.371], [5.215, 10.053, 16.55], [2.073, 2.758, 8.223], [6.972, 1.153, 18.228], [3.36, 8.873, 22.054], [5.111, 8.804, 18.053], [9.85, 4.059, 19.139], [1.607, 7.759, 22.34], [8.446, 2.194, 20.188], [1.335, 6.898, 13.114], [1.498, 7.609, 20.324], [0.993, 4.291, 14.116], [7.138, 4.93, 18.579], [1.41, -0.056, 19.38], [1.728, 2.35, 20.155], [10.424, 1.289, 19.686], [8.277, 3.194, 18.306], [9.095, 10.226, 19.779], [10.358, -0.154, 23.442], [8.607, 3.943, 23.869], [5.106, 3.943, 23.876], [3.359, 1.58, 17.955], [8.609, 1.138, 23.818], [1.61, 9.197, 23.866], [5.1, 7.41, 20.188], [5.032, 3.477, 17.627], [4.896, 10.16, 19.575], [10.357, 8.873, 22.053], [8.606, 9.195, 23.868], [5.107, 6.386, 23.819], [3.359, 5.093, 23.445], [10.355, 1.096, 21.858], [3.36, -0.158, 23.445], [1.604, 6.387, 23.811], [7.021, 8.84, 19.016], [1.604, 1.139, 23.815], [0.205, 5.641, 19.847], [7.184, 0.199, 19.911], [8.147, 3.005, 13.936], [6.858, -0.156, 23.445], [3.36, 3.623, 22.054], [8.606, 2.508, 22.343], [8.907, 7.002, 19.969], [6.854, 3.624, 22.055], [3.359, 1.096, 21.863], [5.108, 9.194, 23.872], [5.178, 1.633, 16.867], [6.852, 6.347, 21.863], [4.549, 2.043, 15.101], [6.855, 8.875, 22.053], [3.294, 7.869, 17.95], [10.357, 6.346, 21.858], [8.606, 7.759, 22.342], [6.856, 5.092, 23.447], [2.379, 6.023, 16.826], [4.563, 2.462, 20.17], [3.225, 0.746, 19.798], [9.165, 4.031, 16.372], [3.186, 6.74, 19.778], [1.61, 3.945, 23.868], [3.359, 6.346, 21.861], [5.111, 1.137, 23.821], [9.748, 1.662, 17.797], [8.609, 6.384, 23.812], [3.294, 3.57, 18.893], [5.574, 5.272, 16.938], [10.359, 3.621, 22.053], [5.108, 7.756, 22.344], [1.609, 2.508, 22.341], [10.358, 5.093, 23.442], [2.119, 4.956, 20.043], [7.013, 6.777, 19.486], [4.081, 5.668, 15.693], [5.107, 2.506, 22.345], [6.856, 1.098, 21.861], [4.943, 0.069, 13.821], [6.124, 7.087, 17.575], [0.763, 2.69, 15.979], [10.505, 8.63, 18.516], [0.991, 6.612, 15.503], [6.784, 4.872, 15.27], [0.155, 9.112, 14.214], [8.441, 0.308, 16.554], [9.716, 9.28, 16.387], [10.039, 3.516, 12.214], [7.25, 0.417, 14.625], [5.021, 4.057, 13.73], [4.003, 5.481, 18.431], [8.15, 6.648, 12.158], [6.096, 6.031, 11.962], [2.156, 4.107, 17.241], [5.956, 1.795, 12.426]]}, "run_times": ["melt and quench of 2 cells with the learned potential PET-MAD, 64 runs (161 atoms): 2,335 to 5,266 s each on 4 vCPUs (AMD EPYC, Intel Xeon).", "r²SCAN relaxation, 128 runs (161 atoms): 110 to 1,275 s each on 16 vCPUs (AMD EPYC, Intel Xeon).", "HSE06 single point, 4 runs (161 atoms): 382 to 676 s each on 16 vCPUs (AMD EPYC)."]}